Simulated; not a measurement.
{"formula": "Ni3Sb", "space_group": "Pm-3m", "property": "electric field gradients and quadrupole couplings", "method": {"name": "r²SCAN", "program": "our DFT code", "known_error": "In our tests on 74 crystals, none a known magnet or with a U, 83 quadrupole couplings lay typically 10% from the measured ones, but small ones can be far off, and in four salts with nearly degenerate d orbitals Fe's Mössbauer splittings were mostly 1.6 to 3 times too large."}, "notes": ["The gradients are for atoms at rest. Vzz is the tensor's principal value of largest size. A coupling is the size of eQVzz/h, for the isotope's tabulated quadrupole moment Q (Stone, IAEA, INDC(NDS)-0833, 2021).", "Spin–orbit coupling is left out, which can move the gradients at and beside Sb. In our tests it moved some heavy elements' by next to nothing, and Bi's in Bi₂Se₃ by over half.", "The gradient at Ni is less sure than the known error says. In our repeats of gradients over 0.3 × 10²¹ V/m² that passed our other checks, our DFT code's and VASP's sizes differed by over a quarter at 17 of 48 sites of Ni and 12 of 44 of Ir, against 4% of all others.", "The gradients are those of the magnetic state, whose order, uneven filling of the orbitals or slight distortion can give a site a gradient or an asymmetry that the structure's symmetry forbids. Where it makes a site's atoms differ, the largest is given. An NQR line leaves out the hyperfine field of that order, which would split it."], "caution": "The crystal's structure or ground state is in some doubt; see the notes after the results.", "structure": {"cell": {"a": 3.693}, "sites": [["Ni", "3c", 0, 0.5, 0.5], ["Sb", "1a", 0, 0, 0]], "relaxed_in": "r²SCAN", "starting_structure": "a calculated one from the Open Quantum Materials Database"}, "values": {"sites": {"Ni": {"Vzz_1e21_V_per_m2": -5.64, "asymmetry": 0.0, "Vzz_axis": "along ⟨100⟩", "isotope": "61Ni", "quadrupole_coupling_size_MHz": 22.1, "highest_NQR_line_MHz": 11.1}, "Sb": {"Vzz_1e21_V_per_m2": 0.0}}}, "ground_state": {"method": "r²SCAN", "program": "our DFT code", "energy_above_hull_meV_per_atom": 40, "magnetic_order": "ferromagnetic", "kind_of_order_is_decided_in_this_method": false}, "notes_on_the_results": {"notes": ["Among the atoms of Ni, Vzz lies along 3 different directions.", "By Löwdin's projections, Ni's d orbitals hold 8.95 electrons, and dxy + dx²−y² − (dxz + dyz)/2 − dz² is −0.06, with z along the axis of Vzz. These counts move charge from anions to cations, so they compare only between sites with like neighbours, and to about 0.03 electron. A positive imbalance makes Vzz more positive, but uneven p orbitals, which aren't counted, often outweigh it.", "The remaining notes are on the crystal's structure and ground state.", "Another structure of this formula, one built by analogy with a form of Pt₃Sb, in space group I4/mmm, lies 19 meV per atom below the crystal.", "Another structure of this formula, a measured one (COD 1537947) in space group Pmmn, lies 12 meV per atom below the crystal.", "The magnetic order is undecided, since the lowest states are too close to rank with confidence. DFT often gives a metal weak moments that the real one lacks, so this one's may not be real."]}, "run_times": {"this_property": ["Our DFT code, r²SCAN single point with electric field gradients (4 atoms, 21,296 k-points, spin-polarised): 86 s on 16 vCPUs (Intel Xeon).", "Our DFT code, r²SCAN single point with electric field gradients (4 atoms, 8,788 k-points, spin-polarised): 1.9 min on 4 vCPUs (Intel Xeon).", "Our DFT code, r²SCAN single point (4 atoms, 4,394 k-points, spin-polarised): 77 s on 4 vCPUs (Intel Xeon).", "Together these used 36 vCPU-minutes."]}}